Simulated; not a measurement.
{"material": "amorphous SiO₂/largely crystalline HfO₂ with an oxide layer of 75% Nb and 25% Ge", "family": "dipole layers between amorphous silica and largely crystalline hafnia", "design": {"dopant": "Ge", "codopant": "Nb", "share": 75}, "added_cations_1e14_per_cm2": {"Ge": 1.81, "Nb": 5.44}, "method": "Learned potentials made this structure. NEP89 quenched the two films, and PET-MAD relaxed them, and then, with every mass set to 25 u, melted the middle of the stack at 5000 K, held it at 3200 K for 4.5 ps, cooled it to 1400 K in 9 ps and then to 100 K, and relaxed it. r²SCAN at 500 eV (PAW, Γ point, dipole correction) then relaxed it for up to 12 steps, towards 0.12 eV/Å. Atoms tagged 0 stayed where the potentials put them, and those tagged 2 moved as one body. The undoped stacks' and crystalline oxides' values were calculated beforehand in the DFT code, with the same PAW files. A threshold shift is the vacuum step of a blank, which is the same stack with a layer of HfO₂, less this stack's.", "check_against_measurements": "This method missed its check: for six elements, differences between mean shifts were 0.32 V off, where 0.25 was allowed and predicting no change gives 0.44. That supports a large change's direction, and not its size. The other quantities are unchecked. No measured shift was compared for Ge. No measured shift was compared for Nb.", "limits": "There is no silicon channel, gate metal or fixed charge, and the layer was put at the interface by hand. The potentials have no explicit long-range electrostatics. PET-MAD's energies favour large dipoles more than r²SCAN's do, so it probably exaggerates differences between layers. The slab's free faces can set its gap. The melt's height is fixed by an assumed volume for each oxide, which the added thickness mostly repeats.", "note": "This is one small glass. Its step scatters from glass to glass by 0.6 to 1.2 V, depending on the layer, so only the mean of many is a prediction. A state's shares are as the DFT code divides it among the atoms, and another division would give other shares.", "zero_of_the_shifts": "The blank only adds HfO₂ to HfO₂, which should shift nothing, yet its vacuum step lies 0.26 ± 0.05 V from that of the stack with no layer, for an unknown cause. So the zero of these shifts is unsure by about that much, and those from the blank were mostly more negative than the measured ones. This layer's mean shift is negative from the blank and positive from the stack with no layer, so the calculation doesn't show which way it moves a threshold.", "threshold_shift_of_all_cells_V": {"mean": -0.16, "standard_error": 0.061, "cells": 126, "mean_from_the_stack_with_no_layer": 0.1}, "r2SCAN": {"vacuum_step_hafnia_less_silica_eV": -1.212, "slab_gap_eV": 3.464, "highest_filled_state_shares": {"O": 0.95, "Si": 0.0, "Hf": 0.05, "Ge": 0.0, "Nb": 0.0}, "lowest_empty_state_shares": {"O": 0.32, "Si": 0.0, "Hf": 0.08, "Ge": 0.0, "Nb": 0.6}, "threshold_shift_V": -0.38, "largest_force_left_eV_per_angstrom": 0.117, "dopants": {"Ge": {"effective_coordination_number": 4.31, "oxygen_bond_angstrom": 1.786, "share_of_its_oxygens_on_Si": 0.22, "share_of_its_oxygens_on_Hf": 0.56}, "Nb": {"effective_coordination_number": 4.42, "oxygen_bond_angstrom": 1.897, "share_of_its_oxygens_on_Si": 0.04, "share_of_its_oxygens_on_Hf": 0.67}}, "Si_O_Si_bridges": 46, "oxygens_on_one_Si": 4, "O_O_bonds": 0}, "structure_from_the_learned_potentials": {"cell_angstrom": [10.5, 10.5, 30.0], "elements": "O O O Si O Si O Si O O O Si Si O Si O Si O O Si O O O Si Si O O O Si Si O Si O Si O Si O Si O Si O O Si O Si O O O O Si O O O O O O O O O O Si O Si O Si O O O O O Si O O O O O Hf O Hf Hf Hf Hf O O O O Hf O O Hf O O Hf O O Hf O O Hf O O O Hf O O O O Hf O Hf Hf O O O Hf O Hf O Hf O Hf O O Hf O O O O O O O O O O Hf Hf O Hf O Hf O O Hf O O O O O O O O Ge O Nb O O O O Ge Nb O Nb O O O Nb Nb Nb O O O", "tags": "000101100101110000010110110111000110101010011011010010101100001101010001111121112211212122222212221121112121221222111212111222212112112122122112111111111111111111111111111", "positions_angstrom": [[5.747, 2.725, 7.822], [1.735, 3.892, 5.853], [0.318, 4.396, 8.0], [6.241, 3.124, 9.324], [6.294, 5.914, 7.682], [6.455, 5.131, 11.358], [1.074, 3.781, 10.431], [0.259, 4.372, 6.372], [9.318, 0.576, 5.592], [7.947, 4.862, 12.03], [5.131, 6.697, 5.586], [9.582, 8.546, 11.418], [0.546, 4.991, 9.473], [4.284, 3.433, 14.731], [8.843, 1.992, 6.252], [10.344, 5.91, 5.969], [7.461, 5.685, 8.784], [9.013, 8.357, 6.232], [1.593, 8.544, 7.956], [5.772, 1.426, 11.618], [6.5, 4.325, 5.631], [5.573, 8.869, 10.024], [9.989, 9.875, 12.347], [5.953, 2.95, 6.233], [1.548, 7.911, 9.45], [2.207, 2.936, 12.609], [3.918, 0.04, 8.818], [9.701, 5.505, 10.245], [9.386, 5.584, 11.845], [4.202, 8.944, 9.185], [9.634, 3.344, 5.762], [9.035, 6.769, 6.434], [1.346, 0.962, 8.624], [0.786, 3.431, 12.014], [5.572, 5.186, 12.743], [6.416, 5.857, 6.053], [0.262, 8.412, 10.308], [2.049, 9.017, 6.473], [6.418, 1.758, 10.149], [10.226, 0.905, 8.655], [6.88, 6.278, 10.222], [4.352, 7.884, 7.925], [3.193, 3.701, 6.581], [1.526, 6.284, 9.384], [6.587, 9.02, 11.269], [0.735, 9.336, 5.616], [2.956, 8.402, 10.1], [6.284, 7.989, 12.517], [9.304, 1.963, 7.821], [2.766, 1.404, 12.353], [8.743, 6.346, 8.006], [9.842, 10.011, 7.928], [8.921, 9.411, 16.927], [4.4, 3.028, 5.668], [8.127, 8.838, 10.777], [3.531, 5.275, 7.062], [5.514, 4.09, 10.455], [10.25, 2.181, 12.282], [7.236, 1.981, 5.917], [2.794, 10.474, 6.581], [9.833, 9.723, 6.328], [7.792, 6.409, 5.478], [0.042, 0.739, 11.593], [8.244, 7.557, 18.575], [3.943, 6.858, 6.689], [9.766, 0.831, 10.182], [7.516, 4.09, 9.101], [9.471, 7.159, 12.277], [2.828, 7.73, 5.875], [3.059, 2.506, 7.704], [2.815, 0.906, 7.933], [4.154, 1.435, 11.531], [5.48, 0.584, 19.566], [7.881, 9.624, 14.282], [7.474, 1.293, 16.453], [2.341, 8.095, 20.911], [0.443, 5.604, 24.092], [2.601, 6.619, 16.454], [5.668, 4.466, 19.119], [0.561, 1.396, 20.288], [2.194, 8.268, 22.987], [7.441, 5.604, 24.092], [5.622, 8.891, 17.149], [5.697, 2.907, 20.841], [7.443, 6.857, 22.508], [4.775, 1.281, 16.756], [9.192, 8.268, 22.99], [7.185, 5.099, 20.246], [7.44, 4.133, 22.704], [5.689, 3.017, 22.994], [0.441, 9.383, 22.704], [9.19, 4.456, 24.519], [7.443, 0.352, 24.098], [7.44, 1.606, 22.516], [5.628, 8.067, 20.884], [0.442, 0.351, 24.098], [5.696, 9.705, 24.519], [2.192, 4.454, 24.521], [0.608, 2.301, 16.942], [6.906, 2.812, 18.492], [7.444, 9.385, 22.7], [5.645, 6.61, 18.89], [7.326, 6.996, 20.318], [0.578, 2.957, 18.943], [5.687, 1.649, 24.47], [6.234, 2.44, 12.785], [2.19, 6.897, 24.459], [2.05, 4.275, 19.248], [5.692, 6.9, 24.461], [3.94, 5.604, 24.09], [6.221, 0.158, 17.693], [3.938, 4.131, 22.701], [9.19, 9.703, 24.522], [9.193, 1.647, 24.47], [4.579, 7.027, 17.09], [3.836, 5.308, 20.072], [3.536, 0.16, 15.491], [2.189, 1.644, 24.472], [0.49, 7.684, 20.236], [5.689, 4.459, 24.516], [3.905, 1.615, 20.341], [3.395, 7.775, 18.633], [5.172, 9.838, 14.584], [2.19, 3.014, 22.996], [0.441, 6.856, 22.506], [3.942, 6.857, 22.506], [2.194, 9.702, 24.517], [2.502, 9.265, 16.368], [9.194, 6.898, 24.464], [9.15, 2.356, 20.773], [2.197, 2.957, 20.877], [0.442, 1.604, 22.514], [2.35, 0.511, 20.041], [10.264, 0.99, 15.38], [9.19, 3.016, 22.995], [3.769, 3.182, 16.642], [3.939, 1.605, 22.514], [5.694, 8.268, 22.987], [9.13, 7.727, 20.934], [3.944, 0.352, 24.097], [3.946, 9.384, 22.703], [1.02, 5.922, 19.58], [7.349, 1.751, 20.274], [0.442, 4.131, 22.704], [9.494, 3.374, 16.418], [6.973, 3.824, 15.011], [10.216, 9.941, 20.218], [0.051, 4.749, 12.632], [10.237, 6.451, 16.651], [3.912, 3.018, 18.815], [1.648, 0.644, 11.432], [9.55, 9.898, 18.555], [2.35, 1.711, 16.168], [3.998, 7.185, 20.257], [0.317, 8.524, 15.058], [2.885, 0.588, 13.713], [0.454, 8.461, 18.312], [7.636, 7.309, 15.472], [5.69, 3.764, 13.795], [9.476, 9.871, 15.174], [6.369, 10.471, 11.934], [8.435, 6.628, 16.98], [0.04, 0.803, 18.157], [1.989, 3.98, 17.195], [5.058, 7.146, 15.128], [1.26, 7.829, 16.612], [6.246, 8.374, 14.387], [7.704, 3.134, 16.591], [7.548, 5.036, 17.42], [7.915, 0.127, 19.04], [4.79, 4.902, 17.227]]}, "structure_after_r2SCAN": {"cell_angstrom": [10.5, 10.5, 30.0], "elements": "O O O Si O Si O Si O O O Si Si O Si O Si O O Si O O O Si Si O O O Si Si O Si O Si O Si O Si O Si O O Si O Si O O O O Si O O O O O O O O O O Si O Si O Si O O O O O Si O O O O O Hf O Hf Hf Hf Hf O O O O Hf O O Hf O O Hf O O Hf O O Hf O O O Hf O O O O Hf O Hf Hf O O O Hf O Hf O Hf O Hf O O Hf O O O O O O O O O O Hf Hf O Hf O Hf O O Hf O O O O O O O O Ge O Nb O O O O Ge Nb O Nb O O O Nb Nb Nb O O O", "tags": "000101100101110000010110110111000110101010011011010010101100001101010001111121112211212122222212221121112121221222111212111222212112112122122112111111111111111111111111111", "positions_angstrom": [[5.747, 2.725, 7.822], [1.735, 3.892, 5.853], [0.318, 4.396, 8.0], [6.23, 3.145, 9.32], [6.294, 5.914, 7.682], [6.451, 5.164, 11.337], [1.078, 3.794, 10.434], [0.259, 4.372, 6.372], [9.318, 0.576, 5.592], [7.944, 4.887, 12.008], [5.131, 6.697, 5.586], [9.599, 8.573, 11.402], [0.55, 4.996, 9.47], [4.328, 3.466, 14.688], [8.843, 1.992, 6.252], [10.344, 5.91, 5.969], [7.461, 5.685, 8.784], [9.013, 8.357, 6.232], [1.593, 8.544, 7.956], [5.778, 1.462, 11.608], [6.5, 4.325, 5.631], [5.588, 8.879, 10.013], [10.035, 9.89, 12.332], [5.953, 2.95, 6.233], [1.561, 7.91, 9.45], [2.194, 2.97, 12.63], [3.918, 0.04, 8.818], [9.704, 5.514, 10.232], [9.384, 5.609, 11.829], [4.211, 8.947, 9.184], [9.634, 3.344, 5.762], [9.035, 6.769, 6.434], [1.346, 0.962, 8.624], [0.781, 3.458, 12.015], [5.57, 5.226, 12.715], [6.416, 5.857, 6.053], [0.276, 8.422, 10.295], [2.049, 9.017, 6.473], [6.427, 1.787, 10.144], [10.226, 0.905, 8.655], [6.884, 6.302, 10.204], [4.352, 7.884, 7.925], [3.193, 3.701, 6.581], [1.534, 6.286, 9.376], [6.612, 9.058, 11.247], [0.735, 9.336, 5.616], [2.968, 8.397, 10.098], [6.358, 8.025, 12.496], [9.304, 1.963, 7.821], [2.782, 1.455, 12.338], [8.743, 6.346, 8.006], [9.842, 10.011, 7.928], [9.04, 9.498, 16.888], [4.4, 3.028, 5.668], [8.153, 8.896, 10.753], [3.531, 5.275, 7.062], [5.501, 4.126, 10.432], [10.249, 2.203, 12.275], [7.236, 1.981, 5.917], [2.794, 10.474, 6.581], [9.833, 9.723, 6.328], [7.792, 6.409, 5.478], [0.06, 0.766, 11.586], [8.376, 7.636, 18.53], [3.943, 6.858, 6.689], [9.774, 0.846, 10.181], [7.516, 4.09, 9.101], [9.468, 7.184, 12.252], [2.828, 7.73, 5.875], [3.059, 2.506, 7.704], [2.815, 0.906, 7.933], [4.162, 1.513, 11.506], [5.598, 0.712, 19.522], [7.982, 9.718, 14.225], [7.605, 1.392, 16.422], [2.453, 8.197, 20.869], [0.553, 5.706, 24.047], [2.738, 6.694, 16.384], [5.787, 4.569, 19.087], [0.67, 1.496, 20.242], [2.304, 8.37, 22.942], [7.552, 5.706, 24.047], [5.759, 8.98, 17.135], [5.807, 3.025, 20.793], [7.554, 6.958, 22.463], [4.887, 1.366, 16.728], [9.302, 8.369, 22.945], [7.334, 5.2, 20.175], [7.551, 4.234, 22.659], [5.799, 3.119, 22.949], [0.552, 9.485, 22.659], [9.301, 4.558, 24.474], [7.554, 0.454, 24.053], [7.55, 1.708, 22.471], [5.726, 8.172, 20.827], [0.552, 0.453, 24.053], [5.807, 9.807, 24.474], [2.302, 4.556, 24.477], [0.706, 2.405, 16.886], [7.038, 2.933, 18.439], [7.555, 9.487, 22.656], [5.763, 6.704, 18.855], [7.443, 7.097, 20.275], [0.682, 3.052, 18.894], [5.797, 1.75, 24.426], [6.263, 2.473, 12.768], [2.3, 6.998, 24.415], [2.146, 4.373, 19.198], [5.802, 7.001, 24.417], [4.051, 5.706, 24.045], [6.336, 0.262, 17.657], [4.049, 4.233, 22.657], [9.3, 9.805, 24.477], [9.304, 1.748, 24.426], [4.703, 7.112, 17.052], [3.947, 5.402, 20.032], [3.643, 0.265, 15.457], [2.3, 1.746, 24.428], [0.602, 7.786, 20.191], [5.8, 4.56, 24.471], [4.019, 1.727, 20.302], [3.486, 7.85, 18.582], [5.282, 9.926, 14.572], [2.3, 3.116, 22.952], [0.552, 6.958, 22.462], [4.052, 6.959, 22.462], [2.305, 9.804, 24.472], [2.666, 9.341, 16.339], [9.305, 6.999, 24.419], [9.266, 2.466, 20.727], [2.309, 3.074, 20.834], [0.552, 1.706, 22.47], [2.467, 0.636, 19.987], [10.381, 1.05, 15.341], [9.3, 3.118, 22.951], [3.866, 3.267, 16.627], [4.049, 1.707, 22.47], [5.805, 8.37, 22.943], [9.243, 7.839, 20.889], [4.054, 0.453, 24.052], [4.057, 9.486, 22.659], [1.127, 6.025, 19.526], [7.471, 1.872, 20.224], [0.552, 4.233, 22.66], [9.6, 3.469, 16.328], [7.032, 3.891, 14.953], [10.348, 10.044, 20.172], [0.043, 4.776, 12.626], [10.395, 6.533, 16.609], [4.016, 3.118, 18.77], [1.665, 0.692, 11.419], [9.677, 9.998, 18.509], [2.458, 1.8, 16.139], [4.097, 7.279, 20.218], [0.449, 8.624, 15.043], [2.936, 0.618, 13.681], [0.582, 8.565, 18.263], [7.795, 7.425, 15.424], [5.73, 3.812, 13.766], [9.578, 9.94, 15.137], [6.356, 10.501, 11.915], [8.596, 6.729, 16.924], [0.144, 0.914, 18.106], [2.092, 4.078, 17.158], [5.222, 7.221, 15.109], [1.412, 7.915, 16.578], [6.37, 8.478, 14.36], [7.812, 3.236, 16.529], [7.685, 5.146, 17.322], [8.044, 0.25, 18.996], [4.914, 4.983, 17.188]]}, "run_times": ["melt and quench of 2 cells with the learned potential PET-MAD, 64 runs (171 atoms): 3,231 to 6,951 s each on 4 vCPUs (AMD EPYC).", "r²SCAN relaxation, 127 runs (171 atoms): 97 to 907 s each on 16 vCPUs (AMD EPYC, Intel Xeon).", "HSE06 single point, 4 runs (171 atoms): 388 to 1,281 s each on 16 vCPUs (AMD EPYC, Intel Xeon)."]}